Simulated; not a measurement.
{"material": "amorphous Si₀.₇Al₀.₃O₀.₇₄N₀.₇₄ on SiGe₃", "family": "amorphous insulators on silicon, germanium and other cubic channels", "design": {"channel": "SiGe3", "host": "Si", "guest": "Al", "share": 0.3, "nitrogen": 0.5}, "what": "band alignment of amorphous Si₀.₇Al₀.₃O₀.₇₄N₀.₇₄ and SiGe₃(001), as the mean of 10 stacks", "method": "A stack is periodic, with two abrupt interfaces on SiGe₃(001), and has no native oxide, interlayer, hydrogen or fixed charge. The insulator has just enough extra anions to take the electrons of the faces' cut bonds. The channel is an unstrained, ordered cell of eight atoms, and not a random alloy. The insulator was melted and quenched between the faces by the learned potential PET-MAD, with every mass set to 25 u, under restraints that keep the channel whole, its back bonds free of anions, the anions apart and the film unpolarised. Then r²SCAN relaxed it for up to about eight steps at one k-point, with the channel's inner planes held, and lined up the two sides by the potentials at their atoms. The insulator's edges are medians over 6 cells of the glass alone, which PET-MAD quenched and r²SCAN relaxed. They are from PBE0 with 1/ε∞ of exact exchange, in one snapshot of PET-MAD's zero-point and 300 K vibrations. The channel's edges are HSE06's at r²SCAN's lattice, with the valence edge raised as spin–orbit coupling raises r²SCAN's. The code is our DFT code, but for the channel's lattice and spin–orbit shift and the glass's ε∞, which are VASP's. The optical permittivity is from r²SCAN in VASP.", "check_against_measurements": {"summary": "This method failed its check, against internal photoemission from one group on 12 channels and photoemission from seven groups on silicon. Between channels, a change in the insulator's conduction edge over the channel's valence edge was 0.68 eV off (root mean square), where 0.5 was allowed and predicting no change gives 0.70. A change of insulator was 0.69 eV off for electrons, against 0.64, and 0.87 for holes, against 0.92. Without silica, both were about twice as far off as predicting no change. Against internal photoemission, the conduction edges of insulators other than silica lay 0.5 eV too low on silicon, on average, and 0.5 eV too high on germanium. Barriers for holes were 0.7 eV too high on average, and Al₂O₃'s and HfO₂'s on silicon 0.9 to 2.3 eV too high. Nine of the alloy channels weren't compared, SiGe among them. The channel's gap, which the barrier for electrons subtracts, is unchecked, as are the density, the permittivity and the bonds.", "properties": {}}, "caveats": ["The potential feels no long-range field, and it sets where the ions near the interface end up, and so the interface's dipole. Melting eight pairs again in r²SCAN moved their mean barriers by up to 0.7 eV, and the standard errors leave that out.", "A stack has a gap if r²SCAN gives it over 0.3 eV at its one k-point. The others are averaged in, and the mean is unsound if they are the majority.", "By our own rule, a cell is partly crystallised if its cations' strongest Bragg peak is over half a perfect crystal's. Glassy ones have 0.15 to 0.4 of it, and some lie between.", "The hybrid's gaps of these glasses can miss those of real films by about 2 eV either way. Silica's is 9.9 eV against a measured 8.9 (Afanas'ev and Stesmans, 2000)."], "percent_of_stacks_with_a_gap": 20.0, "channel_gap_ev": 0.817, "values": {"electron_barrier_ev": null, "hole_barrier_ev": null, "insulator_gap_ev": 5.964, "density_g_cm3": 2.606, "optical_permittivity": 2.988}, "standard_errors_of_sampling": {"electron_barrier_ev": 0.123, "hole_barrier_ev": 0.178, "insulator_gap_ev": 0.192, "density_g_cm3": 0.036, "optical_permittivity": 0.034}, "standard_deviation_between_stacks_ev": 0.309, "with_the_glass_edges_from": {"r2scan": {"electron_barrier_ev": null, "hole_barrier_ev": null}, "hse06": {"electron_barrier_ev": null, "hole_barrier_ev": null}, "dielectric_dependent_pbe0_at_rest": {"electron_barrier_ev": null, "hole_barrier_ev": null}}, "partly_crystallised_but_counted_with_the_rest": {"stacks": "0 of 10", "cells_of_the_glass": "0 of 6"}, "definitions": "The barrier for holes is the channel's valence edge less the insulator's, and that for electrons is the insulator's conduction edge less the channel's. By our own rule, the glass's valence edge passes over one filled level for every 20 anions, which in oxides usually puts it 0.2 to 0.7 eV under the highest, and with nitrogen can put it further. Its conduction edge passes over up to as many empty levels that are spread over fewer than ten atoms.", "notes_on_the_results": {"why_null": "Most of this design's stacks have no gap, so charge can cross their interfaces and pin the line-up. The mean barriers are left null, as are those of each stack with no gap."}, "run_times": ["r²SCAN and HSE06 on the channel's crystal in our DFT code (8 atoms): 227 s on 16 vCPUs (AMD EPYC).", "melt, quench and vibrations of the glass with PET-MAD, 6 runs (124 atoms): 2,562 to 3,800 s each on 4 vCPUs (AMD EPYC).", "r²SCAN relaxation of the glass in our DFT code, 6 runs (124 atoms): 82 to 322 s each on 16 vCPUs (AMD EPYC, Intel Xeon).", "levels of the glass in our DFT code, once with HSE06 and twice with dielectric-dependent PBE0, 6 runs (124 atoms): 240 to 288 s each on 16 vCPUs (AMD EPYC).", "melt and quench of the insulator on the channel with PET-MAD, 10 runs (257 atoms): 611 to 1,524 s each on 16 vCPUs (AMD EPYC, Intel Xeon).", "r²SCAN relaxation of the stack in our DFT code, 10 runs (257 atoms): 231 to 495 s each on 16 vCPUs (AMD EPYC, Intel Xeon)."]}